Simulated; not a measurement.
{"film": "amorphous TiO₂", "guest": "Tl", "charge": "+1", "method": "Plane-wave PAW DFT in our DFT code, at Γ, in fixed periodic cells with one added atom of the guest. Many starts were proposed by a learned potential, and r²SCAN found every structure here, with a cutoff of 330 eV, coarse grids and a held total spin. Energies are single points at those structures, with a free spin and the program's search for lower electronic states, in r²SCAN, r²SCAN+rVV10 and PBEsol at 570 eV, and in HSE06 and DD-PBE0 at 510 eV. (The cutoffs are smooth, and the program's warnings quote their upper ends, 10% higher.) Another method may prefer another site, spin or path than r²SCAN's. DD-PBE0 is PBE0 with 1/ε∞ of exact exchange, here 0.18. A full shell with a wide gap was tested for a magnetic state only in r²SCAN. There is no spin–orbit coupling, and no thermal or zero-point term. A cell's highest filled and lowest empty Kohn–Sham levels are given where they lie at the guest, shifted for its images, which can put them outside the gap.", "cells": "The film is modelled by 6 periodic cells, with no surface, which were chosen from 8 for a low energy and a wide gap. First the learned potential PET-MAD-S 1.6 quenched them from the melt at a median rate of about 50 K/ps, with springs to keep hot anions from pairing. r²SCAN, in an earlier build of our DFT code, then aged each by keeping whichever of over 100 local disturbances lowered it, and r²SCAN+rVV10 relaxed it to zero stress. This record uses 3 of them.", "check_against_measurements": "This film and charge haven't been checked. In the method's main check, which it missed, singly charged ions' barriers in SiO₂ and As₂Se₃ were about a quarter too low. Six looser comparisons were from 56% too low to 31% too high, and four disputed or doubtful measurements were missed by factors of 2 to 9.", "known_errors": "Cells' barriers scatter by a median 21% of their mean. A missed chain leaves a barrier too high, and a missed site too low. Searched twice as hard from another seed, 11 barriers under 2.8 eV moved by a mean of 7% (37% at worst). Higher ones are usually too high: 11 moved by a mean of 12% (39% at worst), mostly downwards. The RPA, at r²SCAN's structures, differed from 113 full shells' barriers by a mean of 4%, and VASP's r²SCAN from 14 barriers by 1%. In cells four times as large, 9 barriers at charge +1 moved by a mean of 1.4%, and 3 other saddles weren't found again. Real films have rarer and deeper traps, and other defects, than a few small cells do.", "film_alone": {"atoms_in_a_cell": {"O": 72, "Ti": 36}, "density_g_per_cm3": 3.83, "r²SCAN_permittivity_at_Γ_as_a_median_of_three_cells": {"static": 33.0, "optical": 5.44}, "gap_at_Γ_eV": {"r²SCAN": 3.01, "r²SCAN+rVV10": 3.01, "PBEsol": 2.63, "HSE06": 4.2, "DD-PBE0": 4.3}}, "definitions": "A cell's barrier is the highest top on the lowest chain of hops found that takes the guest from its lowest site to a site at least 10 Å away, and counts from the lowest site. The search, in r²SCAN, pulled the guest from the low sites in many directions, ran elastic bands between some of them, converged the saddles that mattered, and relaxed to both sides of each. The other methods were run only at the first site and r²SCAN's one or two highest tops, so they can miss their own highest. It's that atom's own barrier, with no field and no other defect. The charge is the whole cell's, and the barrier has no correction for its images. The film's strain energy is that of its atoms as they stand, with the guest taken away, over the untouched film. Its lasting change compares the last site with the first, each emptied and relaxed. Two of the film's atoms count as bonded up to 0.33 Å over their covalent radii's sum, unless both are Si, Ge, B or P and they share two or more N, O or C neighbours. A bond is listed as broken or made only if their distance also changes by over 0.5 Å, and a metal's contacts with metals, Si or Ge aren't listed.", "this_charge's_mean_energy_over_the_stablest_at_mid-gap_eV": {"r²SCAN": 0.0, "HSE06": 0.0}, "mean_barrier_eV": {"r²SCAN": 3.73, "r²SCAN+rVV10": 3.72, "PBEsol": 3.33, "HSE06": 3.83, "DD-PBE0": 3.78}, "methods_spread_percent_of_r²SCAN's": 13, "methods_agree_on_the_cells'_order": true, "rates": {"about": "log₁₀ of the rate a second of such a move, from each method's mean barrier, with an assumed prefactor of 10¹³ a second, no field, and the film and the charge unchanged. An error of 0.2 eV is 1.5 powers of ten at 400 °C.", "100 °C": {"r²SCAN": -37.4, "r²SCAN+rVV10": -37.2, "PBEsol": -32.0, "HSE06": -38.7, "DD-PBE0": -38.1, "r²SCAN's_slowest_and_fastest_cells": [-43.8, -29.6]}, "400 °C": {"r²SCAN": -14.9, "r²SCAN+rVV10": -14.9, "PBEsol": -11.9, "HSE06": -15.7, "DD-PBE0": -15.3, "r²SCAN's_slowest_and_fastest_cells": [-18.5, -10.6]}}, "by_cell": {"cell 1": {"search": "5 paths that a learned potential proposed, 244 pulls and 7 bands met 89 sites and 24 converged saddles, in 9,855 force calls, of which the last 4,735 gained little or nothing.", "barrier_eV": {"r²SCAN": 4.21, "r²SCAN+rVV10": 4.17, "PBEsol": 3.78, "HSE06": 4.42, "DD-PBE0": 4.35}, "r²SCAN": {"lowest_site": {"film's_bonds_changed": {"broken": {"Ti–O": 4}, "made": {"Ti–O": 5}}, "neighbours_Å": "O 2.51, O 2.62, O 2.67", "guest's_Bader_charge_e": 0.83, "cell's_moment_μB": 0, "highest_filled_level": {"over_the_film's_valence_edge_eV": 0.36, "share_on_the_guest": 0.38}, "film's_strain_energy_eV": 0.54, "atoms_within_3.6_Å_of_the_guest_xyz": "O -0.85 -0.37 -2.33; O 1.86 1.83 -0.24; O 0.46 -1.40 2.23; O 0.27 1.29 2.49; O -2.15 -0.82 1.94; O -0.58 2.90 0.73; O -2.99 0.99 0.19; O 2.78 -0.18 -1.61; O 2.86 -0.33 1.54; O 1.89 -2.72 0.12; Ti 2.09 -2.00 1.79; Ti -0.36 -0.27 3.39; Ti -0.70 -2.09 -2.71; O -1.69 2.56 -1.81; Ti 3.02 1.45 1.25"}, "highest_top": {"distance_from_the_lowest_site_Å": 3.5, "film's_bonds_changed_since_then": {"broken": {"Ti–O": 8}, "made": {"Ti–O": 13}}, "neighbours_Å": "O 2.35, O 2.39, O 2.50, O 2.67", "guest's_Bader_charge_e": 0.79, "cell's_moment_μB": 0, "highest_filled_level": {"over_the_film's_valence_edge_eV": 1.36, "share_on_the_guest": 0.36}, "film's_strain_energy_eV": 3.5, "atoms_within_3.6_Å_of_the_guest_xyz": "O 1.34 0.10 1.93; O -2.35 0.04 -0.46; O -0.01 0.97 -2.31; O -0.37 -2.01 1.72; O 1.56 -2.33 -0.01; O 2.80 0.44 -0.77; Ti 1.64 -1.73 1.75; Ti -2.00 1.24 -1.82; Ti 1.84 1.48 -1.94; O -2.39 -0.11 2.22; O 1.43 2.85 -0.89; O -0.73 2.10 2.47; O -0.69 -3.33 -0.84; Ti 0.76 1.32 3.21; Ti -3.43 -0.78 0.75"}, "hops": [{"top_eV": 2.43, "neighbours_at_the_top_Å": "O 2.45, O 2.48, O 2.60", "next_site_eV": 1.75, "neighbours_there_Å": "O 2.46, O 2.49, O 2.61", "guest_moves_Å": 0.4, "film's_largest_move_Å": 1.7, "lesser_sites_passed": 2}, {"top_eV": 4.21, "neighbours_at_the_top_Å": "O 2.35, O 2.39, O 2.50, O 2.67", "next_site_eV": 3.16, "neighbours_there_Å": "O 2.31, O 2.64, O 2.66, Ti 2.85, Ti 2.97", "guest_moves_Å": 5.5, "film's_largest_move_Å": 0.9, "lesser_sites_passed": 2}, {"top_eV": 4.18, "neighbours_at_the_top_Å": "O 2.44, O 2.60, O 2.62, O 2.62, Ti 2.94, Ti 3.03", "next_site_eV": 2.11, "neighbours_there_Å": "O 2.40, O 2.43, O 2.54, O 2.65, O 2.67, Ti 2.88", "guest_moves_Å": 1.0, "film's_largest_move_Å": 2.1, "lesser_sites_passed": 2}, {"top_eV": 4.15, "neighbours_at_the_top_Å": "O 2.32, O 2.36, O 2.49, O 2.68, Ti 3.00", "next_site_eV": 2.79, "neighbours_there_Å": "O 2.27, O 2.35, O 2.54, Ti 2.74", "guest_moves_Å": 3.6, "film's_largest_move_Å": 1.1}, {"top_eV": 3.73, "neighbours_at_the_top_Å": "O 2.29, O 2.38, O 2.49, O 2.59, O 2.67, Ti 2.75, Ti 2.89", "next_site_eV": 0.82, "neighbours_there_Å": "O 2.37, O 2.38, O 2.67, O 2.68, Ti 2.87, Ti 2.99", "guest_moves_Å": 4.8, "film's_largest_move_Å": 0.8}], "film's_bonds_changed_at_the_end": {"broken": {"Ti–O": 10}, "made": {"Ti–O": 11}}, "lasting_change_in_the_film_eV": 0.16}}, "cell 2": {"search": "19 paths that a learned potential proposed, 454 pulls and 18 bands met 154 sites and 72 converged saddles, in 18,560 force calls, of which the last 4,598 gained little or nothing. It had gone on from a lower site that was found after it first ended.", "barrier_eV": {"r²SCAN": 3.83, "r²SCAN+rVV10": 3.8, "PBEsol": 3.43, "HSE06": 4.12, "DD-PBE0": 4.0}, "r²SCAN": {"lowest_site": {"film's_bonds_changed": {"broken": {"Ti–O": 14}, "made": {"Ti–O": 13}}, "neighbours_Å": "none (the nearest is O at 2.71)", "guest's_Bader_charge_e": 0.85, "cell's_moment_μB": 0, "film's_strain_energy_eV": 0.18, "atoms_within_3.6_Å_of_the_guest_xyz": "O 1.61 2.19 0.05; O 2.44 -0.43 1.15; O -1.30 -0.46 -2.37; O 2.10 -1.19 -1.32; O -2.51 -1.48 -0.27; O -1.58 0.25 2.50; O -0.21 -2.86 -1.62; O 0.99 -1.32 2.97; O 1.76 1.36 2.58; Ti 2.97 1.43 0.97; O -1.99 2.41 -1.55; Ti -1.98 -2.19 -1.90"}, "highest_top": {"distance_from_the_lowest_site_Å": 4.4, "film's_bonds_changed_since_then": {"broken": {"Ti–O": 17}, "made": {"Ti–O": 18}}, "neighbours_Å": "O 2.36, O 2.40, O 2.61, O 2.66, Ti 2.83", "guest's_Bader_charge_e": 0.8, "cell's_moment_μB": 0, "highest_filled_level": {"over_the_film's_valence_edge_eV": 0.47, "share_on_the_guest": 0.31}, "film's_strain_energy_eV": 2.22, "atoms_within_3.6_Å_of_the_guest_xyz": "O -0.73 1.14 -1.93; O -1.40 1.50 1.23; O 0.39 -0.61 2.50; O 1.75 -0.75 -1.86; Ti 2.06 -1.19 1.53; Ti 0.15 -0.30 -2.87; O 1.37 -2.54 0.31; O -2.27 -1.08 1.67; Ti -1.36 0.17 2.77; O -0.19 -2.25 -2.25; O 2.69 0.51 1.86; O -3.29 0.36 -0.50; O 1.26 2.77 1.63; Ti -2.78 2.06 -0.03; Ti 1.47 -2.74 -1.66"}, "hops": [{"top_eV": 1.1, "neighbours_at_the_top_Å": "none (the nearest is O at 2.75)", "next_site_eV": 0.82, "neighbours_there_Å": "none (the nearest is O at 2.71)", "guest_moves_Å": 0.5, "film's_largest_move_Å": 1.4, "lesser_sites_passed": 3}, {"top_eV": 1.01, "neighbours_at_the_top_Å": "O 2.69", "next_site_eV": 0.76, "neighbours_there_Å": "O 2.70", "guest_moves_Å": 0.1, "film's_largest_move_Å": 1.1}, {"top_eV": 3.83, "neighbours_at_the_top_Å": "O 2.36, O 2.40, O 2.61, O 2.66, Ti 2.83", "next_site_eV": 2.12, "neighbours_there_Å": "O 2.47, O 2.58, O 2.61, O 2.66, O 2.70", "guest_moves_Å": 6.9, "film's_largest_move_Å": 1.1, "lesser_sites_passed": 6}, {"top_eV": 2.53, "top_is": "the highest point of a pull or a band, as no saddle converged", "neighbours_at_the_top_Å": "O 2.50, O 2.62, O 2.71, Ti 3.02", "next_site_eV": 2.31, "neighbours_there_Å": "O 2.52, O 2.64, O 2.68", "guest_moves_Å": 2.1, "film's_largest_move_Å": 1.2, "lesser_sites_passed": 1}, {"top_eV": 3.24, "neighbours_at_the_top_Å": "O 2.50", "next_site_eV": 2.34, "neighbours_there_Å": "O 2.54, O 2.61, O 2.63", "guest_moves_Å": 0.7, "film's_largest_move_Å": 1.9}, {"top_eV": 3.62, "neighbours_at_the_top_Å": "O 2.42, O 2.52, O 2.55", "next_site_eV": 2.93, "neighbours_there_Å": "O 2.51, O 2.54, O 2.55, O 2.61, O 2.64", "guest_moves_Å": 4.1, "film's_largest_move_Å": 0.9, "lesser_sites_passed": 1}], "film's_bonds_changed_at_the_end": {"broken": {"Ti–O": 14}, "made": {"Ti–O": 16}}, "lasting_change_in_the_film_eV": 1.03}}, "cell 3": {"search": "9 paths that a learned potential proposed, 560 pulls and 18 bands met 182 sites and 55 converged saddles, in 19,868 force calls, of which the last 4,884 gained little or nothing. It had gone on from a lower site that was found after it first ended.", "barrier_eV": {"r²SCAN": 3.16, "r²SCAN+rVV10": 3.18, "PBEsol": 2.79, "HSE06": 2.94, "DD-PBE0": 2.98}, "r²SCAN": {"lowest_site": {"film's_bonds_changed": {"broken": {"Ti–O": 11}, "made": {"Ti–O": 12}}, "neighbours_Å": "O 2.44, O 2.54, O 2.58, O 2.61, O 2.63, O 2.70", "guest's_Bader_charge_e": 0.86, "cell's_moment_μB": 0, "highest_filled_level": {"over_the_film's_valence_edge_eV": 1.39, "share_on_the_guest": 0.4}, "film's_strain_energy_eV": 0.73, "atoms_within_3.6_Å_of_the_guest_xyz": "O 1.74 0.09 1.71; O -1.55 -0.51 1.94; O 1.40 1.92 -1.01; O -1.77 1.83 0.57; O 1.89 -1.64 -0.78; O -0.70 -1.39 -2.21; O -1.19 1.24 -2.47; O 0.36 -2.15 2.23; O -3.11 -0.40 -0.56; O 1.24 0.12 -2.95; Ti 1.18 -1.75 -2.50; O -1.28 -3.02 -0.35; Ti -2.08 1.20 2.31; Ti 0.50 2.00 -2.63; Ti -2.30 -0.16 -2.43"}, "highest_top": {"distance_from_the_lowest_site_Å": 6.8, "film's_bonds_changed_since_then": {"broken": {"Ti–O": 4}, "made": {"Ti–O": 3}}, "neighbours_Å": "O 2.36, O 2.47, O 2.55, O 2.56, O 2.59, O 2.63", "guest's_Bader_charge_e": 0.8, "cell's_moment_μB": 0, "highest_filled_level": {"over_the_film's_valence_edge_eV": 1.46, "share_on_the_guest": 0.37}, "film's_strain_energy_eV": 2.65, "atoms_within_3.6_Å_of_the_guest_xyz": "O 1.94 -0.38 -1.30; O -1.28 -2.05 -0.47; O -0.24 2.33 1.01; O 1.81 0.59 1.70; O -2.15 0.04 1.45; O -0.14 0.98 -2.44; O -2.60 0.43 -1.45; Ti -1.92 1.89 1.46; Ti -0.04 -2.67 -1.72; O 2.38 2.26 0.04; Ti -2.73 -1.75 0.60; Ti 1.43 2.50 1.71; Ti 3.30 0.46 0.32; Ti 1.79 0.92 -2.73; O 3.01 -1.34 1.07; O 1.23 -3.24 -0.27; Ti -1.80 0.10 -3.05"}, "hops": [{"top_eV": 2.05, "neighbours_at_the_top_Å": "O 2.17, O 2.28, O 2.65, Ti 2.69", "next_site_eV": 1.58, "neighbours_there_Å": "O 2.40, O 2.59, O 2.64, Ti 3.00", "guest_moves_Å": 2.9, "film's_largest_move_Å": 0.8}, {"top_eV": 2.94, "neighbours_at_the_top_Å": "O 2.45, O 2.48, O 2.49, O 2.66, Ti 2.76", "next_site_eV": 1.49, "neighbours_there_Å": "O 2.52, O 2.55, O 2.60, O 2.60, Ti 2.94", "guest_moves_Å": 5.1, "film's_largest_move_Å": 0.9}, {"top_eV": 3.16, "neighbours_at_the_top_Å": "O 2.36, O 2.47, O 2.55, O 2.56, O 2.59, O 2.63", "next_site_eV": 1.12, "neighbours_there_Å": "O 2.48, O 2.52, O 2.71", "guest_moves_Å": 3.1, "film's_largest_move_Å": 1.9, "lesser_sites_passed": 5}, {"top_eV": 2.7, "neighbours_at_the_top_Å": "O 2.35, O 2.42, O 2.65, Ti 2.84", "next_site_eV": 2.21, "neighbours_there_Å": "O 2.42, O 2.44, O 2.55, Ti 2.86", "guest_moves_Å": 3.7, "film's_largest_move_Å": 0.4}], "film's_bonds_changed_at_the_end": {"broken": {"Ti–O": 13}, "made": {"Ti–O": 13}}, "lasting_change_in_the_film_eV": 1.11}}}, "doubts": ["Some of these results are doubtful; see the notes after them."], "notes_on_the_results": {"doubts": ["In cell 1 the guest leaves the film damaged, so a lower way probably exists, which may be a collective one.", "In cell 2 the guest leaves the film damaged, so a lower way probably exists, which may be a collective one.", "In cell 3 the guest leaves the film damaged, so a lower way probably exists, which may be a collective one."]}, "run_times": ["further relaxations at one charge, in r²SCAN at the searches' cutoff, in our DFT code, 3 runs (109 atoms): 52 to 63 s each on one H100.", "a stretch of the search for hops, in r²SCAN at the searches' cutoff, in our DFT code, 10 runs (109 atoms): 296 to 699 s each on one H100.", "searches for saddles and their ends with a learned potential, and not DFT, 10 runs (109 atoms): 304 to 688 s each on one shared H100.", "saddles from proposed paths, in r²SCAN at the searches' cutoff, in our DFT code, 5 runs (109 atoms): 80 to 281 s each on one H100.", "single points in r²SCAN, with the search for lower states, in our DFT code, 14 runs (108 to 109 atoms): 120 to 732 s each on 8 vCPUs (AMD EPYC 9755).", "single points in r²SCAN, then r²SCAN+rVV10, then PBEsol, with the search for lower states, in our DFT code, 7 runs (109 atoms): 169 to 362 s each on 8 vCPUs (AMD EPYC 9755, AMD EPYC 9845).", "single points in HSE06, then DD-PBE0, with the search for lower states, in our DFT code, 7 runs (109 atoms): 16 to 44 s each on one H100.", "relaxations of the film with the guest taken out, in r²SCAN at the searches' cutoff, in our DFT code, 5 runs (108 atoms): 111 to 325 s each on 4 vCPUs (AMD EPYC 9755)."]}